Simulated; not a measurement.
{"formula": "SrNiF6", "space_group": "R-3", "property": "refractive index and optical absorption", "method": {"name": "r²SCAN+U by independent particles, moved to HSE06's gap, without excitons, local fields, phonons or spin–orbit coupling", "program": "dft"}, "notes": ["The onsets share the error of HSE06's gap. In our tests on eight compounds of Cr, Fe, Co or Ni without moments, HSE06's gap was always wider than the measured one, by 0.5 to 2.3 eV, about as much as it lay above plain r²SCAN's.", "Coordinates of k are in the reciprocal axes of the conventional cell.", "The remaining notes are on the crystal's structure and ground state.", "In a compound of low-spin Fe, Co or Ni without moments, the gap in r²SCAN+U can be too wide as well as too narrow."], "caution": "Some of these results are doubtful; see the notes after them.", "values": {"refractive_index_at_long_wavelengths": 1.67, "electronic_permittivity": 2.8, "refractive_index_at_589_nm": 1.71, "refractive_index_at_589_nm_by_polarisation": {"across c": 1.71, "along c": 1.72}, "birefringence_at_long_wavelengths": 0.008, "birefringence_at_589_nm": 0.01, "abbe_number": 22, "onset_of_direct_absorption_at_1_per_μm_eV": 4.59, "onset_above_band_gap_eV": 0.12, "onset_of_direct_absorption_at_10_per_μm_eV": 4.78, "direct_absorption_at_589_nm_per_μm": 0, "efficiency_of_an_ideal_solar_cell_0.5_μm_thick_by_direct_absorption_percent": 0.0}, "structure": {"cell": {"a": 5.109, "c": 14.239}, "sites": [["Sr", "3a", 0, 0, 0], ["Ni", "3b", 0, 0, 0.5], ["F", "18f", -0.0615, 0.2464, 0.5724]], "relaxed_in": "r²SCAN+U (U = 2.4 eV on Ni)", "starting_structure": "a guess, made by putting other elements into a structure that a learned potential had relaxed, and scaling its cell"}, "ground_state": {"method": "r²SCAN+U", "program": "dft", "energy_above_hull_meV_per_atom": 35, "magnetic_order": "none"}, "notes_on_the_results": {"notes": ["The shift to HSE06's gap, of 1.70 eV, is probably set by d or f levels. It would then be false for the other transitions, and this spectrum far from the real one.", "Every transition is moved up by 1.70 eV, which makes the least direct gap 4.51 eV, as in HSE06. The band gap in HSE06 is 4.48 eV, and without phonons nothing is absorbed between the two.", "The transition across r²SCAN+U's least direct gap, at the zone-boundary point k = (0, 0.5, 1), is forbidden or nearly so: its Kane energy 2|p|²/m is under 0.01 eV. The first transition at that point whose mean Kane energy is 1 eV or more lies 2.74 eV higher.", "The polarisations' onsets lie close together: their spread, from where one reaches 1 per μm to where all do, is 0.02 eV.", "Up to 12 eV, the mean ε₂, smoothed by 0.1 eV, has peaks of 4.2 at 5.7 eV and 12 at 7.3 eV.", "If this gap lies between the filled and the empty d levels of Ni, HSE06 may overstate it, since in pyrite it sets such levels over 1 eV farther apart than GW does (Zhang and Jiang, 2021, Front. Chem. 9, 747972). The onsets would then be too high, and the index too low.", "The remaining notes are on the crystal's structure and ground state.", "The crystal's relaxation moved far from the starting structure.", "The crystal lies 35 meV per atom above another structure of this formula, a measured one (COD 1541846) in space group R-3m."], "on_the_method": {"known_error": "In our test on pyrite, in which so large a shift was set by d levels, this method put the edge of absorption over 1 eV too high."}}, "run_times": {"this_property": ["HSE06 single point with band energies (8 atoms, 98 k-points, bands at 3 k-points): 23 s on 16 vCPUs (Intel Xeon).", "r²SCAN+U single point with independent-particle optics (8 atoms, 432 k-points, 69 bands, k·p interpolation between the k-points): 52 s on 4 vCPUs (Intel Xeon).", "r²SCAN+U single point with independent-particle optics (8 atoms, 432 k-points, 1 k-point for the optics, 24 empty bands): 29 s on 4 vCPUs (Intel Xeon).", "Together these used 12 vCPU-minutes."]}}